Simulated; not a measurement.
{"formula": "Mg15Ga", "space_group": "P-6m2", "property": "orbital make-up of the electronic states", "method": {"name": "r²SCAN, with Löwdin's projections of the states", "program": "our DFT code", "known_error": "In our tests on 61 crystals, our DFT code and VASP agreed within 0.05 eV on a centre and 1 point on a share nine times in ten, but another choice of orbitals often changes a share by 10 to 60% of itself, and typically moves a centre by 0.1 eV, or by 0.3 for an early metal's d and 0.7 for a metal's p."}, "notes": ["Our DFT code projects the states on free atoms' orbitals, made orthogonal by Löwdin's method, and our own script averages over energy, so counts and shares are approximate.", "A shell's centre is the mean energy of the middle 80% of its filled states, over all its element's atoms, and its marks are the means around their 10% and 90% points. Its count includes its share of the bonds, so a formally empty shell has one too.", "Energies are from the Fermi level, and states are counted down to −17 eV. A shell may have gaps between its marks, so its centre is a mean and needn't be a level. Weight in a distant band can pull a mark far out, and the centre too.", "Densities of states are of both spins, and are converged to about 5%, except beside narrow peaks and in dips. Those at the Fermi level are averaged over about 0.1 eV, so beside a steep edge they take in its tail."], "caution": "Some of these results are doubtful; see the notes after them.", "values": {"filled_shells": {"Ga 4s": {"electrons_per_atom": 1.8, "centre_eV": -6.06, "lower_mark_eV": -7.8, "upper_mark_eV": -2.1}, "Ga 4p": {"electrons_per_atom": 3.6, "centre_eV": -2.61, "lower_mark_eV": -5.1, "upper_mark_eV": -0.7}}, "states_at_the_fermi_level_per_eV_per_atom": 0.36, "mean_states_per_eV_per_atom_in_ranges_from_the_fermi_level": {"−1.5 to 0 eV": 0.36, "−0.3 to 0 eV": 0.36, "0 to 0.3 eV": 0.39, "0 to 1.5 eV": 0.42}, "shares_at_the_fermi_level_percent": {"Ga 4p": 9, "Ga 4s": 1, "the rest": 90}, "states_at_the_fermi_level_per_eV_per_atom_of_its_element": {"Ga 4s": 0.072, "Ga 4p": 0.52}}, "structure": {"cell": {"a": 6.313, "c": 10.197}, "sites": [["Mg", "1a", 0, 0, 0], ["Mg", "2h", "1/3", "2/3", 0.2481], ["Mg", "3j", 0.5011, 0.4989, 0], ["Mg", "3k", 0.4984, 0.5016, 0.5], ["Mg", "6n", 0.8348, 0.1652, 0.2552], ["Ga", "1b", 0, 0, 0.5]], "relaxed_in": "r²SCAN", "starting_structure": "a calculated one from the Materials Project"}, "ground_state": {"method": "r²SCAN", "program": "our DFT code", "energy_above_hull_meV_per_atom": 18, "magnetic_order": "none"}, "notes_on_the_results": {"notes": ["Within 1.5 eV of the Fermi level the density of states, per eV and atom and averaged over about 0.1 eV, is highest (0.48) at +0.90 eV. Within 1.5 eV of the Fermi level it is lowest (0.30) at −0.55 eV.", "The rest of the states lies in shells that aren't named, such as most elements' outer s, or in no orbital, as between the atoms. At the Fermi level it is so large that the named shells are a poor description. Most metals' empty p shells aren't projected on, so their neighbours' counts and shares take in part of that weight."]}, "run_times": {"this_property": ["Our DFT code, r²SCAN single point with density of states (16 atoms, 196 k-points, 1,008-point k-mesh for the density of states): 34 s on 16 vCPUs (AMD EPYC)."]}}